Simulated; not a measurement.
{"formula": "NaCu2MnBr6", "space_group": "C2/c", "property": "relaxed structure and formation energy", "method": {"name": "r²SCAN+U+rVV10 (U = 1.7 eV on Mn)", "program": "dft", "known_error": "On oxides and halides with a U in our tests, it missed measured formation enthalpies by 0.03 eV per atom and volumes by 2% on average. Its competing phases and elements may have used any of our builds. Put on one zero, their energies agreed within 0.13 meV per atom in nine of ten, but about one magnetic run in fifty ended in another state."}, "notes": ["A learned potential took the relaxation's first steps, and DFT finished it. No distortion of lower symmetry was looked for, except any that an order of spins or orbitals brings, so the crystal may be unstable against one.", "The hull is built from a list of measured and predicted phases of these elements, in the same method. Most of those were relaxed by a learned potential and then loosely by DFT, which in a few left the potential's cell as it was.", "The energies of the metals with a U, and of O₂, F₂ and Cl₂, each have a shift that is fitted to measured formation enthalpies.", "The states at the Fermi level are averaged over about 0.1 eV.", "A label such as Br1 counts that element's sites, in the structure's order.", "The formation energy is relative to bcc Na, fcc Cu, Mn's fitted energy and solid Br₂.", "Our list of phases has no other structure of this formula, so none was compared.", "r²SCAN binds monovalent Cu in halides too weakly against divalent Cu and the metal, by 0.3 to 0.5 eV for each Cu atom in our tests against measurement. So it makes the real CuCl, CuBr and CuI unstable, and halides with less Cu too stable.", "r²SCAN+U+rVV10 can choose the wrong magnetic order, or give one to a crystal that really has none."], "caution": "Some of these results are doubtful; see the notes after them.", "structure": {"cell": {"a": 12.531, "b": 12.147, "c": 6.839, "beta": 100.05}, "sites": [["Na", "4e", 0, 0.0852, 0.25], ["Cu", "8f", 0.1746, 0.4151, 0.2936], ["Mn", "4e", 0, 0.74, 0.25], ["Br", "8f", 0.1203, 0.2556, 0.0998], ["Br", "8f", 0.1263, 0.0976, 0.6414], ["Br", "8f", 0.1309, 0.4136, 0.6238]], "relaxed_in": "r²SCAN+U+rVV10 (U = 1.7 eV on Mn)", "before_relaxation": {"source": "a calculated one from the Alexandria database", "space_group": "C2/c", "cell": {"a": 12.649, "b": 12.366, "c": 6.922, "beta": 99.79}, "sites": [["Na", "4e", 0, 0.0856, 0.25], ["Cu", "8f", 0.1758, 0.4166, 0.2948], ["Mn", "4e", 0, 0.7348, 0.25], ["Br", "8f", 0.114, 0.2627, 0.0875], ["Br", "8f", 0.1248, 0.1045, 0.646], ["Br", "8f", 0.1333, 0.4118, 0.6271]]}}, "values": {"formation_energy_eV_per_atom": -0.891, "energy_above_hull_meV_per_atom": 52, "band_gap_eV": 0.0, "states_at_fermi_level_per_eV_per_atom": 0.53, "unenhanced_sommerfeld_coefficient_mJ_per_K2_per_mol_of_atoms": 1.26, "density_g_per_cm3": 4.44, "volume_Å3_per_atom": 25.62, "magnetic_order": "ferrimagnetic", "kind_of_order_is_decided_in_this_method": true, "net_moment_μB_per_formula_unit": 4.0, "dimensions_of_bonding": 3, "is_polar": false, "nearest_neighbours_Å": {"Cu–Br": 2.38, "Mn–Br": 2.6, "Na–Br": 2.86}, "neighbours": {"Na": "6 Br (2 at 2.86, 2 at 2.87 and 2 at 2.90 Å) [NaBr₆ octahedron, angles 80 to 97°]", "Cu": "4 Br at 2.38 to 2.46 Å [CuBr₄ tetrahedron, angles 103 to 115°]", "Mn": "6 Br (2 at 2.60, 2 at 2.71 and 2 at 2.72 Å) [MnBr₆ octahedron, angles 87 to 93°]", "Br1": "1 Cu at 2.38 Å, 1 Mn at 2.60 Å and 1 Na at 2.86 Å", "Br2": "1 Cu at 2.46 Å, 1 Mn at 2.71 Å and 2 Na at 2.87 and 2.90 Å", "Br3": "2 Cu at 2.40 and 2.41 Å (112° apart) and 1 Mn at 2.72 Å"}, "shortest_distances_of_other_pairs_Å": {"Cu–Cu": 3.99, "Na–Na": 4.0}, "lowest_mixture_of_other_formulas": [{"formula": "Cu3Br4", "space_group": "P-43m", "share_of_atoms": 0.35, "formation_energy_eV_per_atom": -0.405, "structure_is_from": "OQMD"}, {"formula": "MnBr2", "space_group": "P-3m1", "share_of_atoms": 0.3, "formation_energy_eV_per_atom": -1.259, "structure_is_from": "the Materials Project"}, {"formula": "NaBr", "space_group": "Fm-3m", "share_of_atoms": 0.2, "formation_energy_eV_per_atom": -1.8, "structure_is_from": "the Materials Project"}, {"formula": "CuBr2", "space_group": "C2/m", "share_of_atoms": 0.15, "formation_energy_eV_per_atom": -0.422, "structure_is_from": "the Materials Project"}], "energy_above_that_mixture_meV_per_atom": 52}, "notes_on_the_results": {"notes": ["Through its 6 Br, Na shares edges with 2 Na and 3 Mn, and corners with 6 Cu. Through its 4 Br, Cu shares corners with 3 Na, 2 Cu (Cu–Br–Cu 112°) and 4 Mn. Through its 6 Br, Mn shares edges with 3 Na, and corners with 8 Cu.", "Occupations of the d shells' natural orbitals, out of 1 for each spin, with U = 1.7 eV on Mn: Mn, majority 1.00 × 3, 0.99, 0.97 and minority 0.12, 0.09, 0.03 × 2, 0.02.", "The electrons with a U may settle in several states, and this is the lowest that a search found in this cell.", "The crystal comes out as a metal with its U, which suits insulators: a U favours moments, and an order of charges or orbitals that would open a gap can be missed."]}, "run_times": {"relaxation_and_ground_state": ["The learned potential PET-OMat, first guess at the structure, which DFT may not use (20 atoms): 7 s on 4 vCPUs (AMD EPYC).", "r²SCAN+U+rVV10 single point, 17 runs (spin-polarised): from 17 s (20 atoms, 24 k-points) to 4.5 min (80 atoms, 48 k-points) on 16 vCPUs, summing to 15 min.", "r²SCAN+U+rVV10 single point, 2 runs (20 atoms, 12 k-points, spin-polarised, light settings): 31 s each on 4 vCPUs (Intel Xeon).", "r²SCAN+U+rVV10 search for the lowest filling of the orbitals, 2 runs (20 atoms, 9 k-points, spin-polarised, light settings): 75 to 82 s each on 4 vCPUs (Intel Xeon).", "r²SCAN+U+rVV10 relaxation (20 atoms, 90 k-points, spin-polarised, 6 steps): 50 s on 16 vCPUs (AMD EPYC).", "r²SCAN+U+rVV10 single point with band energies, 2 runs (20 atoms, 192 k-points, spin-polarised): 76 s (bands at 35 k-points) and 2.5 min (bands at 151 k-points) on 16 vCPUs (Intel Xeon).", "Together these used 5.5 vCPU-hours."]}}